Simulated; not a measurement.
{"material": "amorphous Sm₀.₆Hf₀.₄O₁.₇ on 4H-SiC", "family": "amorphous insulators on GaN and silicon carbide", "design": {"channel": "4H-SiC", "host": "Sm", "guest": "Hf", "share": 0.4, "nitrogen": 0}, "what": "one periodic stack of amorphous Sm₀.₆Hf₀.₄O₁.₇ and 4H-SiC(0001), with two interfaces", "formula": "Hf13Sm20C120H24O68Si120", "method": "Quenched from the melt with the learned potential PET-MAD, and partly relaxed in r²SCAN (our DFT code) with the channel's inner planes held. The barriers use this stack's line-up, HSE06 edges for the channel, and dielectric-dependent PBE0 edges for the vibrating glass. The channel is two mirrored halves, whose backs are capped with hydrogen and face each other across a gap.", "check_against_measurements": {"summary": "Barriers for holes were compared with 18 photoemission values from three groups, mostly of simple oxides on GaN. A change of insulator within one group's values was 0.63 eV off, against 1.03 eV for predicting no change, but among the metal oxides alone it was hardly better than predicting no change. Barriers for electrons failed the same check (1.6 eV off, no better than no change), and oxynitrides, the interface's own dipole and the other properties are unchecked.", "properties": {"barrier for holes": {"bar": "missed, with an error in a change of 0.63 eV, where 0.5 was allowed and predicting no change gives 1.03", "least_change_taken_as_resolved": "0.65 eV"}}, "failed": {"barrier for electrons": "an error in a change of 1.63 eV, against a bar of 0.50 and 1.60 for predicting no change"}}, "known_limit": "Against 12 measured cases on GaN and SiC, ten of this method's conduction edges were within about 0.8 eV, as often high as low. MgO's was about 3 eV too low, and that of an oxide of Al and Ti 1.5 eV too high. So a change in the barrier for electrons between insulators was no better than predicting none. Where our DFT code holds a lanthanide's 4f shell in the core, it uses pslibrary's PAW files with an added f projector. That projector was set by agreement with VASP, so a repeat in VASP isn't wholly independent.", "caveats": ["The learned potential treated Sm as Y. DFT has Sm with its 4f shell in the core, so the edges leave out any 4f levels.", "By our own rule, a cell is partly crystallised if its cations' strongest Bragg peak is over half a perfect crystal's. Glassy ones have 0.15 to 0.4 of it, and some lie between.", "The hybrid's gaps of these glasses can miss those of real films by about 2 eV either way. Silica's is 9.9 eV against a measured 8.9 (Afanas'ev and Stesmans, 2000), and MgO's barriers on GaN are 2.3 eV for holes and 0.1 for electrons, against a measured 1.2 and 2.8 (Supardan and colleagues, 2019)."], "quench_ps": 13.8, "partly_crystallised": false, "strongest_bragg_peak_of_the_cations": 0.379, "barriers_ev": {"electrons": 0.75, "holes": 1.978}, "r2scan_gap_at_one_k_point_ev": 2.731, "largest_force_left_ev_angstrom": 0.032, "structure_from_learned_potential": {"lattice_angstrom": [[9.228, 5.328, 0.0], [-9.228, 5.328, 0.0], [0.0, 0.0, 44.232]], "sites_fractional": [["Si", 0.0012, 0.4971, 0.6188], ["Si", 0.1696, 0.834, 0.6177], ["Si", 0.0039, 0.0006, 0.6227], ["Si", 0.169, 0.3335, 0.6197], ["Si", 0.336, 0.6678, 0.6207], ["Si", 0.3382, 0.1642, 0.6206], ["Si", 0.5052, 0.501, 0.6192], ["Si", 0.67, 0.8314, 0.6195], ["Si", 0.5068, 0.9995, 0.6176], ["Si", 0.6707, 0.334, 0.6203], ["Si", 0.8353, 0.6671, 0.619], ["Si", 0.8327, 0.1635, 0.6193], ["C", 0.1685, 0.6654, 0.6054], ["C", 0.3381, 0.9998, 0.6049], ["C", 0.1704, 0.1659, 0.607], ["C", 0.3365, 0.5006, 0.606], ["C", 0.5035, 0.8313, 0.6052], ["C", 0.5023, 0.3326, 0.6061], ["C", 0.6696, 0.6667, 0.605], ["C", 0.8368, 0.9986, 0.6062], ["C", 0.6701, 0.1681, 0.6048], ["C", 0.8358, 0.5006, 0.6054], ["C", 0.002, 0.8348, 0.6058], ["C", 0.0007, 0.3303, 0.6054], ["Si", 0.167, 0.6663, 0.5626], ["Si", 0.3342, 0.0004, 0.5623], ["Si", 0.1671, 0.1663, 0.5634], ["Si", 0.3338, 0.5001, 0.563], ["Si", 0.5005, 0.8326, 0.5625], ["Si", 0.5, 0.333, 0.563], ["Si", 0.667, 0.6667, 0.5624], ["Si", 0.8342, 0.9997, 0.5631], ["Si", 0.6673, 0.1672, 0.5624], ["Si", 0.8336, 0.5001, 0.5626], ["Si", 1.0, 0.834, 0.5628], ["Si", 0.9999, 0.3326, 0.5626], ["C", 0.1667, 0.5, 0.5485], ["C", 0.3333, 0.8333, 0.5485], ["C", 0.1667, 1.0, 0.5485], ["C", 0.3333, 0.3333, 0.5485], ["C", 0.5, 0.6667, 0.5485], ["C", 0.5, 0.1667, 0.5485], ["C", 0.6667, 0.5, 0.5485], ["C", 0.8333, 0.8333, 0.5485], ["C", 0.6667, 1.0, 0.5485], ["C", 0.8333, 0.3333, 0.5485], ["C", 0.0, 0.6667, 0.5485], ["C", 0.0, 0.1667, 0.5485], ["Si", 0.1667, 0.5, 0.5057], ["Si", 0.3333, 0.8333, 0.5057], ["Si", 0.1667, 1.0, 0.5057], ["Si", 0.3333, 0.3333, 0.5057], ["Si", 0.5, 0.6667, 0.5057], ["Si", 0.5, 0.1667, 0.5057], ["Si", 0.6667, 0.5, 0.5057], ["Si", 0.8333, 0.8333, 0.5057], ["Si", 0.6667, 1.0, 0.5057], ["Si", 0.8333, 0.3333, 0.5057], ["Si", 0.0, 0.6667, 0.5057], ["Si", 0.0, 0.1667, 0.5057], ["C", 0.1667, 0.6667, 0.4915], ["C", 0.3333, 0.0, 0.4915], ["C", 0.1667, 0.1667, 0.4915], ["C", 0.3333, 0.5, 0.4915], ["C", 0.5, 0.8333, 0.4915], ["C", 0.5, 0.3333, 0.4915], ["C", 0.6667, 0.6667, 0.4915], ["C", 0.8333, 0.0, 0.4915], ["C", 0.6667, 0.1667, 0.4915], ["C", 0.8333, 0.5, 0.4915], ["C", 0.0, 0.8333, 0.4915], ["C", 0.0, 0.3333, 0.4915], ["Si", 0.1667, 0.6667, 0.4488], ["Si", 0.3333, 0.0, 0.4488], ["Si", 0.1667, 0.1667, 0.4488], ["Si", 0.3333, 0.5, 0.4488], ["Si", 0.5, 0.8333, 0.4488], ["Si", 0.5, 0.3333, 0.4488], ["Si", 0.6667, 0.6667, 0.4488], ["Si", 0.8333, 0.0, 0.4488], ["Si", 0.6667, 0.1667, 0.4488], ["Si", 0.8333, 0.5, 0.4488], ["Si", 0.0, 0.8333, 0.4488], ["Si", 0.0, 0.3333, 0.4488], ["C", 1.0, 0.5, 0.4347], ["C", 0.1667, 0.8333, 0.4347], ["C", 0.0, 0.0, 0.4347], ["C", 0.1667, 0.3333, 0.4347], ["C", 0.3333, 0.6667, 0.4347], ["C", 0.3333, 0.1667, 0.4347], ["C", 0.5, 0.5, 0.4347], ["C", 0.6667, 0.8333, 0.4347], ["C", 0.5, 1.0, 0.4347], ["C", 0.6667, 0.3333, 0.4347], ["C", 0.8333, 0.6667, 0.4347], ["C", 0.8333, 0.1667, 0.4347], ["Si", 1.0, 0.5, 0.3919], ["Si", 0.1667, 0.8333, 0.3919], ["Si", 0.0, 0.0, 0.3919], ["Si", 0.1667, 0.3333, 0.3919], ["Si", 0.3333, 0.6667, 0.3919], ["Si", 0.3333, 0.1667, 0.3919], ["Si", 0.5, 0.5, 0.3919], ["Si", 0.6667, 0.8333, 0.3919], ["Si", 0.5, 1.0, 0.3919], ["Si", 0.6667, 0.3333, 0.3919], ["Si", 0.8333, 0.6667, 0.3919], ["Si", 0.8333, 0.1667, 0.3919], ["C", 0.1667, 0.6667, 0.3776], ["C", 0.3333, 0.0, 0.3776], ["C", 0.1667, 0.1667, 0.3776], ["C", 0.3333, 0.5, 0.3776], ["C", 0.5, 0.8333, 0.3776], ["C", 0.5, 0.3333, 0.3776], ["C", 0.6667, 0.6667, 0.3776], ["C", 0.8333, 0.0, 0.3776], ["C", 0.6667, 0.1667, 0.3776], ["C", 0.8333, 0.5, 0.3776], ["C", 0.0, 0.8333, 0.3776], ["C", 0.0, 0.3333, 0.3776], ["H", 0.1667, 0.6667, 0.3534], ["H", 0.3333, 0.0, 0.3534], ["H", 0.1667, 0.1667, 0.3534], ["H", 0.3333, 0.5, 0.3534], ["H", 0.5, 0.8333, 0.3534], ["H", 0.5, 0.3333, 0.3534], ["H", 0.6667, 0.6667, 0.3534], ["H", 0.8333, 0.0, 0.3534], ["H", 0.6667, 0.1667, 0.3534], ["H", 0.8333, 0.5, 0.3534], ["H", 0.0, 0.8333, 0.3534], ["H", 0.0, 0.3333, 0.3534], ["Si", 0.0004, 0.507, 0.0018], ["Si", 0.1659, 0.8359, 0.0005], ["Si", 0.9927, 0.9985, 0.9982], ["Si", 0.1638, 0.3374, 0.9985], ["Si", 0.3323, 0.6728, 0.9997], ["Si", 0.3286, 0.167, 0.9979], ["Si", 0.4979, 0.4984, 0.9993], ["Si", 0.6633, 0.8374, 0.0001], ["Si", 0.5035, 0.004, 0.0011], ["Si", 0.6657, 0.3341, 0.9992], ["Si", 0.8317, 0.6677, 0.0003], ["Si", 0.8332, 0.1748, 0.9991], ["C", 0.167, 0.6712, 0.0151], ["C", 0.3331, 0.0029, 0.0133], ["C", 0.1618, 0.1675, 0.0122], ["C", 0.3316, 0.5027, 0.0129], ["C", 0.4985, 0.8352, 0.0149], ["C", 0.4967, 0.3318, 0.0135], ["C", 0.665, 0.6687, 0.0133], ["C", 0.8314, 0.0045, 0.0133], ["C", 0.6675, 0.1701, 0.0147], ["C", 0.8313, 0.5022, 0.0144], ["C", 0.9984, 0.8356, 0.0137], ["C", 0.0002, 0.3382, 0.014], ["Si", 0.1671, 0.6676, 0.0574], ["Si", 0.3334, 0.0009, 0.0566], ["Si", 0.1658, 0.1669, 0.056], ["Si", 0.3328, 0.5002, 0.0563], ["Si", 0.4998, 0.8334, 0.0572], ["Si", 0.4991, 0.3326, 0.0564], ["Si", 0.6663, 0.6668, 0.0566], ["Si", 0.8332, 0.0011, 0.0565], ["Si", 0.667, 0.1673, 0.057], ["Si", 0.8326, 0.5002, 0.0571], ["Si", 0.9997, 0.8339, 0.0568], ["Si", 0.0001, 0.3338, 0.0569], ["C", 0.1667, 0.5, 0.071], ["C", 0.3333, 0.8333, 0.071], ["C", 0.1667, 1.0, 0.071], ["C", 0.3333, 0.3333, 0.071], ["C", 0.5, 0.6667, 0.071], ["C", 0.5, 0.1667, 0.071], ["C", 0.6667, 0.5, 0.071], ["C", 0.8333, 0.8333, 0.071], ["C", 0.6667, 1.0, 0.071], ["C", 0.8333, 0.3333, 0.071], ["C", 0.0, 0.6667, 0.071], ["C", 0.0, 0.1667, 0.071], ["Si", 0.1667, 0.5, 0.1138], ["Si", 0.3333, 0.8333, 0.1138], ["Si", 0.1667, 1.0, 0.1138], ["Si", 0.3333, 0.3333, 0.1138], ["Si", 0.5, 0.6667, 0.1138], ["Si", 0.5, 0.1667, 0.1138], ["Si", 0.6667, 0.5, 0.1138], ["Si", 0.8333, 0.8333, 0.1138], ["Si", 0.6667, 1.0, 0.1138], ["Si", 0.8333, 0.3333, 0.1138], ["Si", 0.0, 0.6667, 0.1138], ["Si", 0.0, 0.1667, 0.1138], ["C", 0.1667, 0.6667, 0.1281], ["C", 0.3333, 0.0, 0.1281], ["C", 0.1667, 0.1667, 0.1281], ["C", 0.3333, 0.5, 0.1281], ["C", 0.5, 0.8333, 0.1281], ["C", 0.5, 0.3333, 0.1281], ["C", 0.6667, 0.6667, 0.1281], ["C", 0.8333, 0.0, 0.1281], ["C", 0.6667, 0.1667, 0.1281], ["C", 0.8333, 0.5, 0.1281], ["C", 0.0, 0.8333, 0.1281], ["C", 0.0, 0.3333, 0.1281], ["Si", 0.1667, 0.6667, 0.1708], ["Si", 0.3333, 0.0, 0.1708], ["Si", 0.1667, 0.1667, 0.1708], ["Si", 0.3333, 0.5, 0.1708], ["Si", 0.5, 0.8333, 0.1708], ["Si", 0.5, 0.3333, 0.1708], ["Si", 0.6667, 0.6667, 0.1708], ["Si", 0.8333, 0.0, 0.1708], ["Si", 0.6667, 0.1667, 0.1708], ["Si", 0.8333, 0.5, 0.1708], ["Si", 0.0, 0.8333, 0.1708], ["Si", 0.0, 0.3333, 0.1708], ["C", 1.0, 0.5, 0.1849], ["C", 0.1667, 0.8333, 0.1849], ["C", 0.0, 0.0, 0.1849], ["C", 0.1667, 0.3333, 0.1849], ["C", 0.3333, 0.6667, 0.1849], ["C", 0.3333, 0.1667, 0.1849], ["C", 0.5, 0.5, 0.1849], ["C", 0.6667, 0.8333, 0.1849], ["C", 0.5, 1.0, 0.1849], ["C", 0.6667, 0.3333, 0.1849], ["C", 0.8333, 0.6667, 0.1849], ["C", 0.8333, 0.1667, 0.1849], ["Si", 1.0, 0.5, 0.2277], ["Si", 0.1667, 0.8333, 0.2277], ["Si", 0.0, 0.0, 0.2277], ["Si", 0.1667, 0.3333, 0.2277], ["Si", 0.3333, 0.6667, 0.2277], ["Si", 0.3333, 0.1667, 0.2277], ["Si", 0.5, 0.5, 0.2277], ["Si", 0.6667, 0.8333, 0.2277], ["Si", 0.5, 1.0, 0.2277], ["Si", 0.6667, 0.3333, 0.2277], ["Si", 0.8333, 0.6667, 0.2277], ["Si", 0.8333, 0.1667, 0.2277], ["C", 0.1667, 0.6667, 0.242], ["C", 0.3333, 0.0, 0.242], ["C", 0.1667, 0.1667, 0.242], ["C", 0.3333, 0.5, 0.242], ["C", 0.5, 0.8333, 0.242], ["C", 0.5, 0.3333, 0.242], ["C", 0.6667, 0.6667, 0.242], ["C", 0.8333, 0.0, 0.242], ["C", 0.6667, 0.1667, 0.242], ["C", 0.8333, 0.5, 0.242], ["C", 0.0, 0.8333, 0.242], ["C", 0.0, 0.3333, 0.242], ["H", 0.1667, 0.6667, 0.2661], ["H", 0.3333, 0.0, 0.2661], ["H", 0.1667, 0.1667, 0.2661], ["H", 0.3333, 0.5, 0.2661], ["H", 0.5, 0.8333, 0.2661], ["H", 0.5, 0.3333, 0.2661], ["H", 0.6667, 0.6667, 0.2661], ["H", 0.8333, 0.0, 0.2661], ["H", 0.6667, 0.1667, 0.2661], ["H", 0.8333, 0.5, 0.2661], ["H", 0.0, 0.8333, 0.2661], ["H", 0.0, 0.3333, 0.2661], ["Hf", 0.2071, 0.6689, 0.7434], ["O", 0.8323, 0.6705, 0.6566], ["O", 0.348, 0.849, 0.7671], ["Sm", 0.5151, 0.1471, 0.8601], ["O", 0.1828, 0.4961, 0.9063], ["O", 0.7567, 0.5556, 0.7775], ["Sm", 0.8072, 0.4758, 0.8628], ["Sm", 0.5515, 0.7718, 0.7637], ["O", 0.4468, 0.7975, 0.9076], ["Hf", 0.3512, 0.9609, 0.6837], ["O", 0.7672, 0.9291, 0.9021], ["O", 0.6155, 0.6381, 0.9107], ["O", 0.4954, 0.4892, 0.9626], ["O", 0.4065, 0.2962, 0.8359], ["O", 0.3476, 0.1028, 0.7134], ["O", 0.487, 0.5502, 0.7881], ["O", 0.6518, 0.0137, 0.7683], ["O", 0.9503, 0.2017, 0.9111], ["O", 0.2101, 0.7925, 0.7088], ["O", 0.8611, 0.1151, 0.7133], ["Sm", 0.3932, 0.5656, 0.9292], ["O", 0.7721, 0.8443, 0.7771], ["O", 0.6739, 0.3365, 0.6568], ["O", 0.3325, 0.6884, 0.9627], ["O", 0.7111, 0.1295, 0.8739], ["Hf", 0.916, 0.7849, 0.7689], ["Sm", 0.9885, 0.3184, 0.6882], ["Sm", 0.8795, 0.08, 0.7628], ["O", 0.6728, 0.3298, 0.8267], ["Hf", 0.7777, 0.7965, 0.9331], ["O", 0.0356, 0.8557, 0.8074], ["Sm", 0.5134, 0.315, 0.9303], ["O", 0.5132, 0.0001, 0.9642], ["O", 0.0118, 0.9662, 0.7423], ["Hf", 0.0402, 0.4063, 0.8064], ["O", 0.0873, 0.2661, 0.7833], ["Hf", 0.8913, 0.1151, 0.8682], ["O", 0.0628, 0.5784, 0.8362], ["Hf", 0.3509, 0.8791, 0.9335], ["O", 0.1765, 0.7759, 0.9059], ["O", 0.4509, 0.2718, 0.7715], ["Hf", 0.6961, 0.6748, 0.6912], ["O", 0.3379, 0.6702, 0.6575], ["Hf", 0.0124, 0.386, 0.9324], ["O", 0.1738, 0.8399, 0.6549], ["Sm", 0.6278, 0.7329, 0.8659], ["Sm", 0.9779, 0.8705, 0.8553], ["O", 0.8407, 0.6749, 0.9623], ["O", 0.6694, 0.3331, 0.9629], ["O", 0.6619, 0.8152, 0.7149], ["O", 0.3469, 0.1488, 0.6581], ["Hf", 0.6832, 0.9849, 0.6879], ["Sm", 0.6834, 0.0611, 0.925], ["O", 0.0841, 0.094, 0.8774], ["Sm", 0.5106, 0.0949, 0.7537], ["O", 0.3948, 0.585, 0.8594], ["O", 0.9757, 0.9828, 0.9608], ["Hf", 0.8391, 0.4661, 0.75], ["Sm", 0.3459, 0.5112, 0.6867], ["O", 0.0078, 0.5248, 0.9646], ["O", 0.8774, 0.3441, 0.7778], ["O", 0.0347, 0.6713, 0.7644], ["O", 0.3335, 0.8922, 0.8444], ["O", 0.0131, 0.4996, 0.7189], ["O", 0.8235, 0.9367, 0.8437], ["Sm", 0.0047, 0.6591, 0.6844], ["O", 0.8396, 0.1963, 0.9621], ["O", 0.8214, 0.1536, 0.6567], ["O", 0.9981, 0.4897, 0.6559], ["O", 0.5206, 0.9845, 0.7105], ["O", 0.6745, 0.8276, 0.6574], ["O", 0.3151, 0.1607, 0.9606], ["O", 0.1878, 0.3096, 0.7148], ["O", 0.533, 0.5055, 0.7116], ["Sm", 0.26, 0.6818, 0.8719], ["O", 0.351, 0.6062, 0.7322], ["Sm", 0.1248, 0.0883, 0.7024], ["O", 0.4589, 0.0689, 0.911], ["O", 0.0344, 0.2949, 0.8445], ["Sm", 0.2671, 0.3402, 0.8621], ["O", 0.5193, 0.5105, 0.6568], ["O", 0.9241, 0.4928, 0.9086], ["O", 0.7729, 0.6535, 0.8517], ["Hf", 0.0001, 0.6784, 0.9324], ["Sm", 0.1941, 0.7807, 0.807], ["O", 0.0092, 0.0039, 0.6597], ["O", 0.3284, 0.3333, 0.9089], ["O", 0.8433, 0.6569, 0.7179], ["Sm", 0.5325, 0.3146, 0.6923], ["O", 0.1658, 0.8291, 0.9627], ["O", 0.155, 0.3426, 0.9605], ["O", 0.6751, 0.3042, 0.7275], ["O", 0.6626, 0.8436, 0.9628], ["O", 0.616, 0.3425, 0.8874], ["Hf", 0.5585, 0.41, 0.8033], ["O", 0.9329, 0.788, 0.9066], ["Sm", 0.2993, 0.3961, 0.7615], ["Sm", 0.133, 0.1478, 0.9284], ["O", 0.518, 0.9951, 0.6549], ["O", 0.1668, 0.341, 0.6569], ["O", 0.2086, 0.5628, 0.7845]]}, "structure_after_r2scan": {"lattice_angstrom": [[9.228, 5.328, 0.0], [-9.228, 5.328, 0.0], [0.0, 0.0, 44.232]], "sites_fractional": [["Si", 0.0004, 0.495, 0.6182], ["Si", 0.1676, 0.8336, 0.6178], ["Si", 0.9998, 0.9981, 0.6212], ["Si", 0.1667, 0.3299, 0.6192], ["Si", 0.3343, 0.6696, 0.6203], ["Si", 0.3354, 0.1622, 0.6205], ["Si", 0.505, 0.4994, 0.619], ["Si", 0.6679, 0.829, 0.6188], ["Si", 0.5059, 0.9992, 0.6175], ["Si", 0.6712, 0.3331, 0.6199], ["Si", 0.8335, 0.666, 0.6185], ["Si", 0.8297, 0.1602, 0.6187], ["C", 0.1668, 0.6652, 0.6052], ["C", 0.3367, 0.9985, 0.605], ["C", 0.1686, 0.1638, 0.6063], ["C", 0.3353, 0.5001, 0.6065], ["C", 0.5024, 0.8311, 0.6049], ["C", 0.5012, 0.3308, 0.6061], ["C", 0.6679, 0.6648, 0.6045], ["C", 0.8337, 0.9964, 0.6054], ["C", 0.6686, 0.167, 0.6044], ["C", 0.8355, 0.5, 0.6051], ["C", 0.0004, 0.8331, 0.6053], ["C", 0.999, 0.3279, 0.6051], ["Si", 0.1667, 0.6664, 0.5626], ["Si", 0.334, 0.0001, 0.5624], ["Si", 0.1669, 0.1659, 0.5632], ["Si", 0.3338, 0.5002, 0.5631], ["Si", 0.5003, 0.8326, 0.5624], ["Si", 0.4998, 0.3325, 0.563], ["Si", 0.6668, 0.6664, 0.5622], ["Si", 0.8335, 0.9993, 0.5627], ["Si", 0.6671, 0.167, 0.5623], ["Si", 0.8335, 0.5001, 0.5626], ["Si", 0.9998, 0.8334, 0.5627], ["Si", 0.9994, 0.3319, 0.5625], ["C", 0.1667, 0.5, 0.5485], ["C", 0.3333, 0.8333, 0.5485], ["C", 0.1667, 1.0, 0.5485], ["C", 0.3333, 0.3333, 0.5485], ["C", 0.5, 0.6667, 0.5485], ["C", 0.5, 0.1667, 0.5485], ["C", 0.6667, 0.5, 0.5485], ["C", 0.8333, 0.8333, 0.5485], ["C", 0.6667, 1.0, 0.5485], ["C", 0.8333, 0.3333, 0.5485], ["C", 0.0, 0.6667, 0.5485], ["C", 0.0, 0.1667, 0.5485], ["Si", 0.1667, 0.5, 0.5057], ["Si", 0.3333, 0.8333, 0.5057], ["Si", 0.1667, 1.0, 0.5057], ["Si", 0.3333, 0.3333, 0.5057], ["Si", 0.5, 0.6667, 0.5057], ["Si", 0.5, 0.1667, 0.5057], ["Si", 0.6667, 0.5, 0.5057], ["Si", 0.8333, 0.8333, 0.5057], ["Si", 0.6667, 1.0, 0.5057], ["Si", 0.8333, 0.3333, 0.5057], ["Si", 0.0, 0.6667, 0.5057], ["Si", 0.0, 0.1667, 0.5057], ["C", 0.1667, 0.6667, 0.4915], ["C", 0.3333, 0.0, 0.4915], ["C", 0.1667, 0.1667, 0.4915], ["C", 0.3333, 0.5, 0.4915], ["C", 0.5, 0.8333, 0.4915], ["C", 0.5, 0.3333, 0.4915], ["C", 0.6667, 0.6667, 0.4915], ["C", 0.8333, 0.0, 0.4915], ["C", 0.6667, 0.1667, 0.4915], ["C", 0.8333, 0.5, 0.4915], ["C", 0.0, 0.8333, 0.4915], ["C", 0.0, 0.3333, 0.4915], ["Si", 0.1667, 0.6667, 0.4488], ["Si", 0.3333, 0.0, 0.4488], ["Si", 0.1667, 0.1667, 0.4488], ["Si", 0.3333, 0.5, 0.4488], ["Si", 0.5, 0.8333, 0.4488], ["Si", 0.5, 0.3333, 0.4488], ["Si", 0.6667, 0.6667, 0.4488], ["Si", 0.8333, 0.0, 0.4488], ["Si", 0.6667, 0.1667, 0.4488], ["Si", 0.8333, 0.5, 0.4488], ["Si", 0.0, 0.8333, 0.4488], ["Si", 0.0, 0.3333, 0.4488], ["C", 1.0, 0.5, 0.4347], ["C", 0.1667, 0.8333, 0.4347], ["C", 0.0, 0.0, 0.4347], ["C", 0.1667, 0.3333, 0.4347], ["C", 0.3333, 0.6667, 0.4347], ["C", 0.3333, 0.1667, 0.4347], ["C", 0.5, 0.5, 0.4347], ["C", 0.6667, 0.8333, 0.4347], ["C", 0.5, 1.0, 0.4347], ["C", 0.6667, 0.3333, 0.4347], ["C", 0.8333, 0.6667, 0.4347], ["C", 0.8333, 0.1667, 0.4347], ["Si", 1.0, 0.5, 0.3919], ["Si", 0.1667, 0.8333, 0.3919], ["Si", 0.0, 0.0, 0.3919], ["Si", 0.1667, 0.3333, 0.3919], ["Si", 0.3333, 0.6667, 0.3919], ["Si", 0.3333, 0.1667, 0.3919], ["Si", 0.5, 0.5, 0.3919], ["Si", 0.6667, 0.8333, 0.3919], ["Si", 0.5, 1.0, 0.3919], ["Si", 0.6667, 0.3333, 0.3919], ["Si", 0.8333, 0.6667, 0.3919], ["Si", 0.8333, 0.1667, 0.3919], ["C", 0.1667, 0.6667, 0.3776], ["C", 0.3333, 0.0, 0.3776], ["C", 0.1667, 0.1667, 0.3776], ["C", 0.3333, 0.5, 0.3776], ["C", 0.5, 0.8333, 0.3776], ["C", 0.5, 0.3333, 0.3776], ["C", 0.6667, 0.6667, 0.3776], ["C", 0.8333, 0.0, 0.3776], ["C", 0.6667, 0.1667, 0.3776], ["C", 0.8333, 0.5, 0.3776], ["C", 0.0, 0.8333, 0.3776], ["C", 0.0, 0.3333, 0.3776], ["H", 0.1667, 0.6667, 0.3534], ["H", 0.3333, 0.0, 0.3534], ["H", 0.1667, 0.1667, 0.3534], ["H", 0.3333, 0.5, 0.3534], ["H", 0.5, 0.8333, 0.3534], ["H", 0.5, 0.3333, 0.3534], ["H", 0.6667, 0.6667, 0.3534], ["H", 0.8333, 0.0, 0.3534], ["H", 0.6667, 0.1667, 0.3534], ["H", 0.8333, 0.5, 0.3534], ["H", 0.0, 0.8333, 0.3534], ["H", 0.0, 0.3333, 0.3534], ["Si", 0.0003, 0.5053, 0.0024], ["Si", 0.1644, 0.8343, 0.0013], ["Si", 0.9911, 0.9964, 0.9994], ["Si", 0.1641, 0.3363, 0.999], ["Si", 0.3313, 0.6726, 0.0003], ["Si", 0.3297, 0.1659, 0.9985], ["Si", 0.4983, 0.4978, 0.0001], ["Si", 0.6624, 0.8358, 0.0005], ["Si", 0.5021, 0.0026, 0.0018], ["Si", 0.6671, 0.3329, 0.9999], ["Si", 0.8311, 0.666, 0.0011], ["Si", 0.8329, 0.1727, 0.9998], ["C", 0.1661, 0.6701, 0.0156], ["C", 0.3322, 0.0014, 0.0139], ["C", 0.162, 0.1665, 0.0124], ["C", 0.3316, 0.5024, 0.0132], ["C", 0.4983, 0.8344, 0.0152], ["C", 0.4976, 0.3312, 0.0139], ["C", 0.6649, 0.6681, 0.0138], ["C", 0.83, 0.0027, 0.0139], ["C", 0.667, 0.1683, 0.0151], ["C", 0.8316, 0.5012, 0.0149], ["C", 0.9976, 0.8342, 0.0144], ["C", 0.0001, 0.3369, 0.0144], ["Si", 0.1669, 0.6674, 0.0575], ["Si", 0.3332, 0.0005, 0.0568], ["Si", 0.1658, 0.1667, 0.0561], ["Si", 0.3327, 0.5003, 0.0564], ["Si", 0.4998, 0.8332, 0.0573], ["Si", 0.4993, 0.3323, 0.0565], ["Si", 0.6663, 0.6668, 0.0568], ["Si", 0.8326, 0.0007, 0.0567], ["Si", 0.6669, 0.1669, 0.0571], ["Si", 0.8327, 0.5, 0.0572], ["Si", 0.9996, 0.8335, 0.057], ["Si", 0.0001, 0.3336, 0.057], ["C", 0.1667, 0.5, 0.071], ["C", 0.3333, 0.8333, 0.071], ["C", 0.1667, 1.0, 0.071], ["C", 0.3333, 0.3333, 0.071], ["C", 0.5, 0.6667, 0.071], ["C", 0.5, 0.1667, 0.071], ["C", 0.6667, 0.5, 0.071], ["C", 0.8333, 0.8333, 0.071], ["C", 0.6667, 1.0, 0.071], ["C", 0.8333, 0.3333, 0.071], ["C", 0.0, 0.6667, 0.071], ["C", 0.0, 0.1667, 0.071], ["Si", 0.1667, 0.5, 0.1138], ["Si", 0.3333, 0.8333, 0.1138], ["Si", 0.1667, 1.0, 0.1138], ["Si", 0.3333, 0.3333, 0.1138], ["Si", 0.5, 0.6667, 0.1138], ["Si", 0.5, 0.1667, 0.1138], ["Si", 0.6667, 0.5, 0.1138], ["Si", 0.8333, 0.8333, 0.1138], ["Si", 0.6667, 1.0, 0.1138], ["Si", 0.8333, 0.3333, 0.1138], ["Si", 0.0, 0.6667, 0.1138], ["Si", 0.0, 0.1667, 0.1138], ["C", 0.1667, 0.6667, 0.1281], ["C", 0.3333, 0.0, 0.1281], ["C", 0.1667, 0.1667, 0.1281], ["C", 0.3333, 0.5, 0.1281], ["C", 0.5, 0.8333, 0.1281], ["C", 0.5, 0.3333, 0.1281], ["C", 0.6667, 0.6667, 0.1281], ["C", 0.8333, 0.0, 0.1281], ["C", 0.6667, 0.1667, 0.1281], ["C", 0.8333, 0.5, 0.1281], ["C", 0.0, 0.8333, 0.1281], ["C", 0.0, 0.3333, 0.1281], ["Si", 0.1667, 0.6667, 0.1708], ["Si", 0.3333, 0.0, 0.1708], ["Si", 0.1667, 0.1667, 0.1708], ["Si", 0.3333, 0.5, 0.1708], ["Si", 0.5, 0.8333, 0.1708], ["Si", 0.5, 0.3333, 0.1708], ["Si", 0.6667, 0.6667, 0.1708], ["Si", 0.8333, 0.0, 0.1708], ["Si", 0.6667, 0.1667, 0.1708], ["Si", 0.8333, 0.5, 0.1708], ["Si", 0.0, 0.8333, 0.1708], ["Si", 0.0, 0.3333, 0.1708], ["C", 1.0, 0.5, 0.1849], ["C", 0.1667, 0.8333, 0.1849], ["C", 0.0, 0.0, 0.1849], ["C", 0.1667, 0.3333, 0.1849], ["C", 0.3333, 0.6667, 0.1849], ["C", 0.3333, 0.1667, 0.1849], ["C", 0.5, 0.5, 0.1849], ["C", 0.6667, 0.8333, 0.1849], ["C", 0.5, 1.0, 0.1849], ["C", 0.6667, 0.3333, 0.1849], ["C", 0.8333, 0.6667, 0.1849], ["C", 0.8333, 0.1667, 0.1849], ["Si", 1.0, 0.5, 0.2277], ["Si", 0.1667, 0.8333, 0.2277], ["Si", 0.0, 0.0, 0.2277], ["Si", 0.1667, 0.3333, 0.2277], ["Si", 0.3333, 0.6667, 0.2277], ["Si", 0.3333, 0.1667, 0.2277], ["Si", 0.5, 0.5, 0.2277], ["Si", 0.6667, 0.8333, 0.2277], ["Si", 0.5, 1.0, 0.2277], ["Si", 0.6667, 0.3333, 0.2277], ["Si", 0.8333, 0.6667, 0.2277], ["Si", 0.8333, 0.1667, 0.2277], ["C", 0.1667, 0.6667, 0.242], ["C", 0.3333, 0.0, 0.242], ["C", 0.1667, 0.1667, 0.242], ["C", 0.3333, 0.5, 0.242], ["C", 0.5, 0.8333, 0.242], ["C", 0.5, 0.3333, 0.242], ["C", 0.6667, 0.6667, 0.242], ["C", 0.8333, 0.0, 0.242], ["C", 0.6667, 0.1667, 0.242], ["C", 0.8333, 0.5, 0.242], ["C", 0.0, 0.8333, 0.242], ["C", 0.0, 0.3333, 0.242], ["H", 0.1667, 0.6667, 0.2661], ["H", 0.3333, 0.0, 0.2661], ["H", 0.1667, 0.1667, 0.2661], ["H", 0.3333, 0.5, 0.2661], ["H", 0.5, 0.8333, 0.2661], ["H", 0.5, 0.3333, 0.2661], ["H", 0.6667, 0.6667, 0.2661], ["H", 0.8333, 0.0, 0.2661], ["H", 0.6667, 0.1667, 0.2661], ["H", 0.8333, 0.5, 0.2661], ["H", 0.0, 0.8333, 0.2661], ["H", 0.0, 0.3333, 0.2661], ["Hf", 0.2031, 0.6551, 0.7431], ["O", 0.8282, 0.6691, 0.6559], ["O", 0.3478, 0.8355, 0.7667], ["Sm", 0.5, 0.1356, 0.8592], ["O", 0.177, 0.4886, 0.9064], ["O", 0.7537, 0.5393, 0.7773], ["Sm", 0.8196, 0.4482, 0.8613], ["Sm", 0.5455, 0.7609, 0.7636], ["O", 0.4488, 0.8051, 0.9092], ["Hf", 0.3514, 0.9472, 0.6838], ["O", 0.7671, 0.9208, 0.9016], ["O", 0.6285, 0.6297, 0.9121], ["O", 0.4972, 0.4892, 0.9637], ["O", 0.4069, 0.2847, 0.8351], ["O", 0.349, 0.0889, 0.7131], ["O", 0.4886, 0.5414, 0.7908], ["O", 0.6507, 0.0038, 0.7712], ["O", 0.9467, 0.1954, 0.9109], ["O", 0.211, 0.7828, 0.7092], ["O", 0.8499, 0.0981, 0.7132], ["Sm", 0.3979, 0.57, 0.9296], ["O", 0.7702, 0.8303, 0.7776], ["O", 0.6812, 0.3373, 0.6563], ["O", 0.3294, 0.6908, 0.9635], ["O", 0.7107, 0.1235, 0.8724], ["Hf", 0.9107, 0.7715, 0.7672], ["Sm", 0.9815, 0.3051, 0.6884], ["Sm", 0.882, 0.0699, 0.7637], ["O", 0.6671, 0.3076, 0.8232], ["Hf", 0.7832, 0.7978, 0.9344], ["O", 0.0334, 0.8508, 0.8041], ["Sm", 0.5234, 0.3232, 0.9302], ["O", 0.508, 0.9998, 0.965], ["O", 0.0068, 0.9489, 0.7403], ["Hf", 0.0404, 0.3921, 0.8058], ["O", 0.0945, 0.2534, 0.7863], ["Hf", 0.8889, 0.1017, 0.8683], ["O", 0.0653, 0.5638, 0.8353], ["Hf", 0.3451, 0.8788, 0.9351], ["O", 0.1711, 0.7645, 0.9078], ["O", 0.4466, 0.266, 0.7703], ["Hf", 0.6906, 0.6655, 0.6907], ["O", 0.3351, 0.6806, 0.6572], ["Hf", 0.0092, 0.3769, 0.9336], ["O", 0.1717, 0.8424, 0.6551], ["Sm", 0.6499, 0.7185, 0.8649], ["Sm", 0.0159, 0.8723, 0.8564], ["O", 0.8378, 0.6698, 0.9633], ["O", 0.6774, 0.3315, 0.9638], ["O", 0.6584, 0.8051, 0.714], ["O", 0.3398, 0.1465, 0.658], ["Hf", 0.6788, 0.9741, 0.6868], ["Sm", 0.6774, 0.0542, 0.9249], ["O", 0.0905, 0.0953, 0.8773], ["Sm", 0.5089, 0.0855, 0.7546], ["O", 0.4045, 0.588, 0.8611], ["O", 0.968, 0.9764, 0.9624], ["Hf", 0.8392, 0.4532, 0.75], ["Sm", 0.3413, 0.5094, 0.6851], ["O", 0.0092, 0.5212, 0.9653], ["O", 0.8799, 0.328, 0.7766], ["O", 0.0289, 0.6572, 0.7635], ["O", 0.2835, 0.8927, 0.8477], ["O", 0.0126, 0.4912, 0.7192], ["O", 0.8397, 0.9286, 0.8436], ["Sm", 0.0008, 0.6526, 0.6839], ["O", 0.8423, 0.1922, 0.9628], ["O", 0.8138, 0.1428, 0.6558], ["O", 0.9997, 0.4841, 0.6551], ["O", 0.5163, 0.9647, 0.7108], ["O", 0.6677, 0.8191, 0.6565], ["O", 0.3194, 0.1588, 0.9614], ["O", 0.1793, 0.2973, 0.7145], ["O", 0.527, 0.4997, 0.7123], ["Sm", 0.2582, 0.6772, 0.8726], ["O", 0.3461, 0.5948, 0.7319], ["Sm", 0.1264, 0.0771, 0.6994], ["O", 0.4503, 0.0673, 0.9115], ["O", 0.0224, 0.2863, 0.845], ["Sm", 0.2661, 0.3379, 0.8615], ["O", 0.5212, 0.5071, 0.6566], ["O", 0.9166, 0.4826, 0.9106], ["O", 0.8076, 0.6462, 0.853], ["Hf", 0.9953, 0.6702, 0.934], ["Sm", 0.1866, 0.7683, 0.8059], ["O", 0.9961, 0.9965, 0.6579], ["O", 0.3295, 0.3341, 0.9088], ["O", 0.8312, 0.64, 0.7179], ["Sm", 0.531, 0.3076, 0.6919], ["O", 0.1605, 0.827, 0.9636], ["O", 0.1556, 0.3411, 0.9611], ["O", 0.6798, 0.2923, 0.7269], ["O", 0.6589, 0.8386, 0.963], ["O", 0.613, 0.3397, 0.8849], ["Hf", 0.5594, 0.3982, 0.8027], ["O", 0.9487, 0.804, 0.9099], ["Sm", 0.3033, 0.3817, 0.761], ["Sm", 0.1334, 0.1376, 0.9291], ["O", 0.5188, 0.997, 0.6548], ["O", 0.163, 0.3291, 0.6562], ["O", 0.2067, 0.5502, 0.7838]]}, "definitions": "The barrier for holes is the channel's valence edge less the insulator's, and that for electrons is the insulator's conduction edge less the channel's. By our own rule, the glass's valence edge passes over one filled level for every 20 anions, which in oxides usually puts it 0.2 to 0.7 eV under the highest, and with nitrogen can put it further. Its conduction edge passes over up to as many empty levels that are spread over fewer than ten atoms.", "run_times": ["r²SCAN and HSE06 on the channel's crystal in our DFT code (8 atoms): 8 s on 16 vCPUs (Intel Xeon).", "melt, quench and vibrations of the glass with PET-MAD, 6 runs (100 atoms): 1,851 to 1,987 s each on 4 vCPUs (AMD EPYC).", "r²SCAN relaxation of the glass in our DFT code, 6 runs (100 atoms): 214 to 897 s each on 16 vCPUs (Intel Xeon).", "levels of the glass in our DFT code, once with HSE06 and twice with dielectric-dependent PBE0, 6 runs (100 atoms): 527 to 789 s each on 16 vCPUs (Intel Xeon).", "melt and quench of the insulator on the channel with PET-MAD, 10 runs (269 atoms): 707 to 1,552 s each on 16 vCPUs (AMD EPYC, Intel Xeon).", "r²SCAN relaxation of the stack in our DFT code, 10 runs (365 atoms): 234 to 683 s each on 16 vCPUs (AMD EPYC, Intel Xeon)."]}